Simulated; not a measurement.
{"subject": "Diffusion of Pd along the Σ5 (001) twist boundary of Cu (fcc)", "series": ["Solutes and the host's own atoms diffusing along the Σ5 (001) twist boundary of Cu (fcc), in which the moving element changes", "Diffusion of Pd along grain boundaries of Cu (fcc), in which the boundary changes", "Diffusion of Pd along the Σ5 (001) twist boundary of metals, in which the host changes"], "method": "Plane-wave PAW r²SCAN, at a cutoff of 450 eV, with no spin–orbit coupling, zero-point energy, tunnelling or entropy. The periodic cell has 150 sites and one defect, 8.0 Å from its images. Its size is fixed, as are the atoms at its second boundary, 14.6 Å away on one side and 12.8 Å on the other side. The perfect crystal's cell has 108 sites, and meshes that are about as dense. A learned potential proposed the defect's forms and the hops between them, some of several atoms at once, within about 4.5 Å of the boundary. An optimiser of ours then relaxed on r²SCAN's forces the forms that might be lowest, and the forms and saddles of the lowest routes, aiming at 0.03 eV/Å, on 6 k-points and with a Gaussian smearing of 0.25 eV. Those runs had no spin. It passed by those of the host's hops that the potential, corrected by the case's DFT results, put about 0.3 eV or more under their route's top. For some lesser hop it found only a path that stays under the route's top, and no saddle. Hops in which atoms pass from site to site in a ring round the cell were left out. Each relaxed hop was traced from end to end, in steps that move no atom by more than about 1 Å, so a short one may have no points but its ends and its top. No frequencies were calculated. Each energy is a single point on 33 k-points, with a search for lower electronic states, extrapolated from a smearing of 0.15 eV. There the program solves a few k-points and interpolates to the rest, and the search's trials take a coarser mesh. The other methods are such single points on r²SCAN's deciding structures, on 33 k-points, scaled to their own volume of Cu: PBEsol (360 eV, lengths × 0.9964) and RPBE (360 eV, lengths × 1.0269). Lengths, charges and moments are r²SCAN's. A route is a chain of hops that carries Pd on without end, at least partly along the named direction, and its migration barrier is its highest point over that defect's lowest form. A guest and its vacancy or extra atom travel together, within about half the cell's width, so routes on which they part are left out. Each activation energy counts from the lowest state in its own cell, so where the boundary binds the mover it can have a higher one than the crystal and still carry more. An activation energy adds the cost of forming that defect from the lowest state of Pd in the same cell, with the host's atoms taken from or given to the perfect crystal.", "known_errors": "In random cases without a gap, a second search, twice as hard and on another potential, changed the easiest direction's value by 0.03 eV on average (2% of the mean value), and by over 0.1 eV in 4 of 32, and the other direction's by 0.02 eV on average (1% of the mean value), and by over 0.1 eV in 3 of 32. In tests, mostly of metals' grain boundaries, a new search in a cell of about twice the area changed the easiest direction's value by 0.15 eV on average (8% of the mean value), and by over 0.1 eV in 7 of 12, and the other direction's by 0.13 eV on average (6% of the mean value), and by over 0.1 eV in 3 of 11. One ordered boundary or interface at 0 K isn't a real one, which is more disordered and has many routes.", "lab_check": "This sort missed its lab check, of activation energies in metals. Differences between guests in one metal were off by 0.41 eV, or 148% of their measured size. Differences between metals' self-diffusion were off by 0.50 eV, or 54% of their measured size. Most guests' measurements are of the triple product, which includes segregation, and were compared with the route's top over the guest in the perfect crystal. The median of three of our higher-energy boundaries stood for a polycrystal. Each was taken in its easiest direction, though a real polycrystal needs the harder ones too.", "clean_boundary": {"method": "r²SCAN", "crystal": "fcc", "sigma": 5, "disorientation_deg": 36.87, "energy_J_m2": 0.824, "excess_volume_A": 0.3, "work_of_separation_J_m2": 2.66, "roomiest_hole_radius_A": 1.87, "roomiest_hole_radius_in_the_bulk_A": 1.79, "repeat_in_coincidence_cells": 1, "found_by": "A search of 11,328 trials on interatomic potentials, ranked by the learned PET-MAD, varied the grains' slide, the boundary's number of atoms and its repeat, at the crystal's composition. r²SCAN relaxed the lowest candidates, and this is the lowest of those that ended soundly, or the simplest that ties with it. Another form lies within 3% of its energy."}, "doubts": ["Some of these results are doubtful; see the notes after them."], "in_the_perfect_crystal": [{"defect": "Pd on a site", "searched": {"PET-MAD": {"starts": 5, "forms": 1}, "r²SCAN": {"forms": 1}}, "forms": [{"form": "A", "Pd": {"neighbours_A": {"Cu": [2.57, 2.57, 2.57, 2.57, 2.57, 2.57, 2.57, 2.57, 2.57, 2.57, 2.57, 2.58]}, "next_atom_beyond_those_A": 3.57, "Voronoi_volume_A3": 12.0, "from_the_nearest_Cu_site_A": 0.0, "Bader_charge_e": -0.41}, "over_the_lowest_form_eV": {"r²SCAN": 0.0}}], "lowest_form_over_the_lowest_state_of_Pd_here_eV": {"r²SCAN": 0.0, "PBEsol": 0.0, "RPBE": 0.0}}, {"defect": "Pd in place of Cu, with one Cu vacancy", "searched": {"PET-MAD": {"starts": 20, "forms": 6, "paths": 8}, "r²SCAN": {"forms": 6, "paths": 2}}, "forms": [{"form": "A", "Pd": {"neighbours_A": {"Cu": [2.53, 2.53, 2.54, 2.54, 2.56, 2.57, 2.6, 2.6, 2.6, 2.6, 2.62]}, "next_atom_beyond_those_A": 3.48, "Voronoi_volume_A3": 13.0, "from_the_nearest_Cu_site_A": 0.09, "Bader_charge_e": -0.39}, "emptiest_Cu_site_before_it_was_emptied": {"neighbours_A": {"Cu": [2.53, 2.53, 2.53, 2.53, 2.53, 2.53, 2.53, 2.53, 2.53, 2.53, 2.53, 2.53]}, "next_atom_beyond_those_A": 3.58, "Voronoi_volume_A3": 11.4}, "nearest_atom_to_that_site_now_A": 2.44, "Pd_to_that_A": 2.44, "over_the_lowest_form_eV": {"r²SCAN": 0.0}}, {"form": "B", "Pd": {"neighbours_A": {"Cu": [2.57, 2.57, 2.57, 2.57, 2.57, 2.57, 2.57, 2.58, 2.58, 2.58, 2.58, 2.58]}, "next_atom_beyond_those_A": 3.57, "Voronoi_volume_A3": 12.1, "from_the_nearest_Cu_site_A": 0.01, "Bader_charge_e": -0.41}, "emptiest_Cu_site_before_it_was_emptied": {"neighbours_A": {"Cu": [2.53, 2.53, 2.53, 2.53, 2.53, 2.53, 2.53, 2.53, 2.53, 2.53, 2.53, 2.53]}, "next_atom_beyond_those_A": 3.58, "Voronoi_volume_A3": 11.4}, "nearest_atom_to_that_site_now_A": 2.48, "Pd_to_that_A": 6.68, "over_the_lowest_form_eV": {"r²SCAN": 0.02}}, {"form": "C", "Pd": {"neighbours_A": {"Cu": [2.56, 2.56, 2.56, 2.56, 2.57, 2.57, 2.57, 2.57, 2.57, 2.57, 2.57, 2.57]}, "next_atom_beyond_those_A": 3.57, "Voronoi_volume_A3": 12.0, "from_the_nearest_Cu_site_A": 0.01, "Bader_charge_e": -0.43}, "emptiest_Cu_site_before_it_was_emptied": {"neighbours_A": {"Cu": [2.53, 2.53, 2.53, 2.53, 2.53, 2.53, 2.53, 2.53, 2.53, 2.53, 2.53, 2.53]}, "next_atom_beyond_those_A": 3.58, "Voronoi_volume_A3": 11.4}, "nearest_atom_to_that_site_now_A": 2.5, "Pd_to_that_A": 3.57, "over_the_lowest_form_eV": {"r²SCAN": 0.04}}], "lowest_form_over_the_lowest_state_of_Pd_here_eV": {"r²SCAN": 1.12, "PBEsol": 1.23, "RPBE": 0.98}, "main_hops": [{"hop": 1, "between_forms": ["A", "A"], "atoms_that_move_A": [["Pd", 2.36]], "Pd_at_the_top": {"neighbours_A": {"Cu": [2.42, 2.42, 2.42, 2.42, 2.74, 2.74, 2.74, 2.74]}, "next_atom_beyond_those_A": 3.29, "Voronoi_volume_A3": 15.0, "Bader_charge_e": -0.29}, "top_over_its_two_ends_eV": {"r²SCAN": [0.95, 0.95]}, "top_over_the_lowest_form_eV": {"r²SCAN": 0.95}}], "lowest_route_in_any_direction": {"hops_in_a_repeat": 5, "repeat_A": 2.53, "highest_hop": 1, "migration_barrier_eV": {"r²SCAN": 0.95, "PBEsol": 0.98, "RPBE": 0.84}}}, {"defect": "Pd as an interstitial, or on a site beside an interstitial Cu atom", "not_calculated": "The learned potential put this defect's forms, and any routes that it found, over 1 eV above another's."}], "at_the_boundary": [{"defect": "Pd on a site", "searched": {"PET-MAD": {"starts": 36, "forms": 20}, "r²SCAN": {"forms": 3}}, "forms": [{"form": "A", "Pd": {"height_A": 0.84, "neighbours_A": {"Cu": [2.64, 2.64, 2.64, 2.64, 2.64, 2.65, 2.65, 2.65, 2.67, 2.67, 2.67, 2.67]}, "next_atom_beyond_those_A": 3.51, "Voronoi_volume_A3": 13.5, "from_the_nearest_Cu_site_A": 0.02, "Bader_charge_e": -0.36}, "over_the_lowest_form_eV": {"r²SCAN": 0.0}}, {"form": "B", "Pd": {"height_A": 0.86, "neighbours_A": {"Cu": [2.63, 2.64, 2.64, 2.64, 2.64, 2.64, 2.64, 2.64, 2.67, 2.67, 2.67, 2.67]}, "next_atom_beyond_those_A": 3.51, "Voronoi_volume_A3": 13.5, "from_the_nearest_Cu_site_A": 0.01, "Bader_charge_e": -0.36}, "over_the_lowest_form_eV": {"r²SCAN": 0.01}}], "lowest_form_over_the_lowest_state_of_Pd_here_eV": {"r²SCAN": 0.0, "PBEsol": 0.0, "RPBE": 0.0}}, {"defect": "Pd in place of Cu, with one Cu vacancy", "searched": {"PET-MAD": {"starts": 292, "forms": 286, "paths": 213}, "r²SCAN": {"forms": 60, "paths": 38, "further_tops_looked_at": 15}}, "forms": [{"form": "A", "Pd": {"height_A": 0.87, "neighbours_A": {"Cu": [2.55, 2.6, 2.6, 2.62, 2.63, 2.63, 2.64, 2.7, 2.71, 2.73, 2.73]}, "next_atom_beyond_those_A": 3.06, "Voronoi_volume_A3": 13.9, "from_the_nearest_Cu_site_A": 0.05, "Bader_charge_e": -0.37}, "emptiest_Cu_site_before_it_was_emptied": {"height_A": 1.08, "neighbours_A": {"Cu": [2.35, 2.47, 2.47, 2.47, 2.5, 2.51, 2.52, 2.53, 2.6, 2.61]}, "next_atom_beyond_those_A": 3.19, "Voronoi_volume_A3": 12.2}, "nearest_atom_to_that_site_now_A": 1.44, "Pd_to_that_A": 3.51, "host_atoms_well_off_their_sites": 1, "over_the_lowest_form_eV": {"r²SCAN": 0.0}}, {"form": "B", "Pd": {"height_A": 0.88, "neighbours_A": {"Cu": [2.56, 2.6, 2.61, 2.61, 2.63, 2.63, 2.64, 2.7, 2.72, 2.72, 2.72, 3.02]}, "next_atom_beyond_those_A": 3.39, "Voronoi_volume_A3": 13.9, "from_the_nearest_Cu_site_A": 0.05, "Bader_charge_e": -0.37}, "emptiest_Cu_site_before_it_was_emptied": {"height_A": 1.08, "neighbours_A": {"Cu": [2.35, 2.47, 2.47, 2.47, 2.51, 2.51, 2.52, 2.53, 2.6, 2.61]}, "next_atom_beyond_those_A": 3.19, "Voronoi_volume_A3": 12.2}, "nearest_atom_to_that_site_now_A": 1.41, "Pd_to_that_A": 3.51, "host_atoms_well_off_their_sites": 1, "over_the_lowest_form_eV": {"r²SCAN": 0.01}}, {"form": "C", "Pd": {"height_A": 0.86, "neighbours_A": {"Cu": [2.57, 2.59, 2.59, 2.64, 2.64, 2.65, 2.66, 2.67, 2.67, 2.7, 2.71, 2.97]}, "next_atom_beyond_those_A": 3.35, "Voronoi_volume_A3": 13.8, "from_the_nearest_Cu_site_A": 0.06, "Bader_charge_e": -0.37}, "emptiest_Cu_site_before_it_was_emptied": {"height_A": 1.08, "neighbours_A": {"Cu": [2.35, 2.47, 2.47, 2.47, 2.51, 2.51, 2.52, 2.54, 2.61, 2.61]}, "next_atom_beyond_those_A": 3.16, "Voronoi_volume_A3": 12.2}, "nearest_atom_to_that_site_now_A": 1.47, "Pd_to_that_A": 2.67, "host_atoms_well_off_their_sites": 1, "over_the_lowest_form_eV": {"r²SCAN": 0.04}}, {"form": "D", "Pd": {"height_A": 0.95, "neighbours_A": {"Cu": [2.44, 2.52, 2.57, 2.61, 2.62, 2.63, 2.69, 2.7, 2.74, 2.77]}, "next_atom_beyond_those_A": 3.1, "Voronoi_volume_A3": 14.0, "from_the_nearest_Cu_site_A": 0.34, "Bader_charge_e": -0.36}, "emptiest_Cu_site_before_it_was_emptied": {"height_A": 1.08, "neighbours_A": {"Cu": [2.35, 2.47, 2.47, 2.47, 2.51, 2.51, 2.52, 2.54, 2.61, 2.61]}, "next_atom_beyond_those_A": 3.16, "Voronoi_volume_A3": 12.2}, "nearest_atom_to_that_site_now_A": 1.47, "Pd_to_that_A": 2.29, "host_atoms_well_off_their_sites": 1, "over_the_lowest_form_eV": {"r²SCAN": 0.11}}, {"form": "E", "Pd": {"height_A": 0.9, "neighbours_A": {"Cu": [2.47, 2.5, 2.57, 2.58, 2.59, 2.64, 2.68, 2.76, 2.76, 2.76, 2.83, 2.99, 3.15]}, "next_atom_beyond_those_A": 3.73, "Voronoi_volume_A3": 13.6, "from_the_nearest_Cu_site_A": 0.47, "Bader_charge_e": -0.37}, "emptiest_Cu_site_before_it_was_emptied": {"height_A": 1.08, "neighbours_A": {"Cu": [2.35, 2.47, 2.47, 2.47, 2.51, 2.51, 2.52, 2.54, 2.61, 2.61]}, "next_atom_beyond_those_A": 3.16, "Voronoi_volume_A3": 12.2}, "nearest_atom_to_that_site_now_A": 1.41, "Pd_to_that_A": 3.36, "host_atoms_well_off_their_sites": 1, "over_the_lowest_form_eV": {"r²SCAN": 0.11}}, {"form": "F", "Pd": {"height_A": 0.9, "neighbours_A": {"Cu": [2.47, 2.5, 2.58, 2.58, 2.58, 2.64, 2.68, 2.75, 2.76, 2.77, 2.83, 3.0, 3.14]}, "next_atom_beyond_those_A": 3.73, "Voronoi_volume_A3": 13.6, "from_the_nearest_Cu_site_A": 0.48, "Bader_charge_e": -0.37}, "emptiest_Cu_site_before_it_was_emptied": {"height_A": 1.07, "neighbours_A": {"Cu": [2.35, 2.47, 2.47, 2.47, 2.51, 2.51, 2.52, 2.54, 2.6, 2.61]}, "next_atom_beyond_those_A": 3.17, "Voronoi_volume_A3": 12.2}, "nearest_atom_to_that_site_now_A": 1.38, "Pd_to_that_A": 3.34, "host_atoms_well_off_their_sites": 1, "over_the_lowest_form_eV": {"r²SCAN": 0.12}}, {"form": "G", "Pd": {"height_A": 0.87, "neighbours_A": {"Cu": [2.44, 2.52, 2.57, 2.61, 2.62, 2.63, 2.69, 2.7, 2.74, 2.78]}, "next_atom_beyond_those_A": 3.12, "Voronoi_volume_A3": 14.0, "from_the_nearest_Cu_site_A": 0.71, "Bader_charge_e": -0.36}, "emptiest_Cu_site_before_it_was_emptied": {"height_A": 1.07, "neighbours_A": {"Cu": [2.35, 2.47, 2.47, 2.47, 2.51, 2.51, 2.52, 2.54, 2.6, 2.61]}, "next_atom_beyond_those_A": 3.17, "Voronoi_volume_A3": 12.2}, "nearest_atom_to_that_site_now_A": 1.31, "Pd_to_that_A": 2.22, "host_atoms_well_off_their_sites": 4, "over_the_lowest_form_eV": {"r²SCAN": 0.12}}, {"form": "H", "Pd": {"height_A": 0.98, "neighbours_A": {"Cu": [2.46, 2.53, 2.53, 2.54, 2.59, 2.63, 2.67, 2.68, 2.82, 2.87, 3.08]}, "next_atom_beyond_those_A": 3.18, "Voronoi_volume_A3": 14.2, "from_the_nearest_Cu_site_A": 0.23, "Bader_charge_e": -0.36}, "emptiest_Cu_site_before_it_was_emptied": {"height_A": 1.08, "neighbours_A": {"Cu": [2.35, 2.47, 2.47, 2.47, 2.5, 2.51, 2.52, 2.53, 2.61, 2.61]}, "next_atom_beyond_those_A": 3.19, "Voronoi_volume_A3": 12.2}, "nearest_atom_to_that_site_now_A": 1.37, "Pd_to_that_A": 3.31, "host_atoms_well_off_their_sites": 2, "over_the_lowest_form_eV": {"r²SCAN": 0.14}}, {"form": "I", "Pd": {"height_A": 0.99, "neighbours_A": {"Cu": [2.46, 2.52, 2.53, 2.53, 2.57, 2.63, 2.67, 2.68, 2.79, 2.86]}, "next_atom_beyond_those_A": 3.16, "Voronoi_volume_A3": 14.2, "from_the_nearest_Cu_site_A": 0.24, "Bader_charge_e": -0.36}, "emptiest_Cu_site_before_it_was_emptied": {"height_A": 1.07, "neighbours_A": {"Cu": [2.35, 2.47, 2.47, 2.47, 2.51, 2.51, 2.52, 2.54, 2.6, 2.61]}, "next_atom_beyond_those_A": 3.17, "Voronoi_volume_A3": 12.2}, "nearest_atom_to_that_site_now_A": 1.31, "Pd_to_that_A": 3.28, "host_atoms_well_off_their_sites": 2, "over_the_lowest_form_eV": {"r²SCAN": 0.16}}, {"form": "J", "Pd": {"height_A": 0.96, "neighbours_A": {"Cu": [2.45, 2.46, 2.51, 2.53, 2.65, 2.7, 2.75, 2.77, 2.77, 2.91, 2.95, 3.06, 3.09]}, "next_atom_beyond_those_A": 3.68, "Voronoi_volume_A3": 13.9, "from_the_nearest_Cu_site_A": 0.65, "Bader_charge_e": -0.35}, "emptiest_Cu_site_before_it_was_emptied": {"height_A": 1.08, "neighbours_A": {"Cu": [2.35, 2.47, 2.47, 2.47, 2.5, 2.51, 2.52, 2.53, 2.61, 2.61]}, "next_atom_beyond_those_A": 3.19, "Voronoi_volume_A3": 12.2}, "nearest_atom_to_that_site_now_A": 1.71, "Pd_to_that_A": 1.85, "host_atoms_well_off_their_sites": 1, "over_the_lowest_form_eV": {"r²SCAN": 0.18}}], "lowest_form_over_the_lowest_state_of_Pd_here_eV": {"r²SCAN": 0.64, "PBEsol": 0.72, "RPBE": 0.54}, "main_hops": [{"hop": 1, "between_forms": ["F", "J"], "atoms_that_move_A": [["Cu", 1.52], ["Pd", 1.43], ["Cu", 1.01]], "Pd_at_the_top": {"height_A": 0.82, "neighbours_A": {"Cu": [2.45, 2.47, 2.52, 2.53, 2.58, 2.67, 2.7, 2.72, 2.73, 2.76]}, "next_atom_beyond_those_A": 3.19, "Voronoi_volume_A3": 14.1, "Bader_charge_e": -0.37}, "top_over_its_two_ends_eV": {"r²SCAN": [0.09, 0.02]}, "top_over_the_lowest_form_eV": {"r²SCAN": 0.21}}, {"hop": 2, "between_forms": ["H", "E"], "atoms_that_move_A": [["Pd", 2.05], ["Cu", 1.95], ["Cu", 1.47]], "Pd_at_the_top": {"height_A": 0.8, "neighbours_A": {"Cu": [2.46, 2.49, 2.51, 2.53, 2.57, 2.64, 2.67, 2.68, 2.77, 2.79]}, "next_atom_beyond_those_A": 3.3, "Voronoi_volume_A3": 14.2, "Bader_charge_e": -0.37}, "top": "A saddle that converged only to 0.24 eV/Å.", "top_over_its_two_ends_eV": {"r²SCAN": [0.11, 0.14]}, "top_over_the_lowest_form_eV": {"r²SCAN": 0.25}}, {"hop": 3, "between_forms": ["one that isn't listed", "one that isn't listed"], "atoms_that_move_A": [["Cu", 1.78], ["Cu", 1.13], ["Cu", 0.99]], "Cu_at_the_top": {"height_A": 0.14, "neighbours_A": {"Cu": [2.5, 2.5, 2.53, 2.57, 2.6, 2.68, 2.74], "Pd": [2.58]}, "next_atom_beyond_those_A": 3.11, "Voronoi_volume_A3": 14.5, "Bader_charge_e": 0.1}, "top_over_the_lowest_form_eV": {"r²SCAN": 0.39}}, {"hop": 4, "between_forms": ["one that isn't listed", "one that isn't listed"], "atoms_that_move_A": [["Cu", 1.84], ["Cu", 1.26]], "Cu_at_the_top": {"height_A": 0.88, "neighbours_A": {"Cu": [2.32, 2.33, 2.42, 2.42, 2.58, 2.59, 2.59]}, "next_atom_beyond_those_A": 3.04, "Voronoi_volume_A3": 13.3, "Bader_charge_e": 0.03}, "top_over_the_lowest_form_eV": {"r²SCAN": 0.39}}, {"hop": 5, "between_forms": ["H", "one that isn't listed"], "atoms_that_move_A": [["Cu", 1.84], ["Cu", 1.27]], "Cu_at_the_top": {"height_A": 0.92, "neighbours_A": {"Cu": [2.33, 2.33, 2.42, 2.43, 2.59, 2.59, 2.59]}, "next_atom_beyond_those_A": 3.03, "Voronoi_volume_A3": 13.3, "Bader_charge_e": 0.03}, "top_over_the_lowest_form_eV": {"r²SCAN": 0.4}}, {"hop": 6, "between_forms": ["one that isn't listed", "one that isn't listed"], "atoms_that_move_A": [["Cu", 1.77], ["Cu", 1.3], ["Cu", 1.12]], "Cu_at_the_top": {"height_A": 0.89, "neighbours_A": {"Cu": [2.32, 2.33, 2.41, 2.43, 2.58, 2.59, 2.61]}, "next_atom_beyond_those_A": 3.04, "Voronoi_volume_A3": 13.3, "Bader_charge_e": 0.03}, "top_over_the_lowest_form_eV": {"r²SCAN": 0.4}}, {"hop": 7, "between_forms": ["D", "J"], "atoms_that_move_A": [["Cu", 2.37], ["Cu", 1.68], ["Cu", 1.0], ["Pd", 0.93]], "Pd_at_the_top": {"height_A": 0.92, "neighbours_A": {"Cu": [2.48, 2.5, 2.57, 2.59, 2.68, 2.7, 2.74, 2.75, 2.81, 2.95, 2.96, 3.05, 3.12, 3.13]}, "next_atom_beyond_those_A": 3.7, "Voronoi_volume_A3": 14.1, "Bader_charge_e": -0.35}, "top_over_its_two_ends_eV": {"r²SCAN": [0.3, 0.23]}, "top_over_the_lowest_form_eV": {"r²SCAN": 0.41}}, {"hop": 8, "between_forms": ["one that isn't listed", "one that isn't listed"], "atoms_that_move_A": [["Cu", 2.05], ["Cu", 1.28], ["Cu", 1.21]], "Cu_at_the_top": {"height_A": 0.04, "neighbours_A": {"Cu": [2.48, 2.5, 2.52, 2.52, 2.55, 2.6, 2.64, 2.7]}, "next_atom_beyond_those_A": 3.1, "Voronoi_volume_A3": 14.3, "Bader_charge_e": 0.08}, "top_over_the_lowest_form_eV": {"r²SCAN": 0.43}}, {"hop": 9, "between_forms": ["I", "G"], "atoms_that_move_A": [["Cu", 1.86], ["Cu", 1.31]], "Cu_at_the_top": {"height_A": 0.91, "neighbours_A": {"Cu": [2.33, 2.33, 2.41, 2.42, 2.59, 2.59, 2.6]}, "next_atom_beyond_those_A": 3.04, "Voronoi_volume_A3": 13.3, "Bader_charge_e": 0.04}, "top_over_its_two_ends_eV": {"r²SCAN": [0.28, 0.31]}, "top_over_the_lowest_form_eV": {"r²SCAN": 0.43}}], "lowest_route_along_[310]": {"hops_in_a_repeat": 21, "repeat_A": {"[310]": 5.65, "[-130]": 0.0}, "highest_hop": 8, "migration_barrier_eV": {"r²SCAN": 0.43, "PBEsol": 0.41, "RPBE": 0.36}}, "lowest_route_along_[-130]": {"hops_in_a_repeat": 22, "repeat_A": {"[310]": 0.0, "[-130]": 5.65}, "highest_hop": 9, "migration_barrier_eV": {"r²SCAN": 0.43, "PBEsol": 0.42, "RPBE": 0.38}}}, {"defect": "Pd as an interstitial, or on a site beside an interstitial Cu atom", "searched": {"PET-MAD": {"starts": 258, "forms": 211, "paths": 1326}, "r²SCAN": {"forms": 25, "paths": 16, "further_tops_looked_at": 17}}, "forms": [{"form": "A", "Pd": {"height_A": 2.63, "neighbours_A": {"Cu": [2.62, 2.62, 2.64, 2.64, 2.64, 2.65, 2.66, 2.66, 2.68, 2.68, 2.68, 2.69]}, "next_atom_beyond_those_A": 3.51, "Voronoi_volume_A3": 13.5, "from_the_nearest_Cu_site_A": 0.25, "Bader_charge_e": -0.35}, "Cu_atom_farthest_off_a_site": {"height_A": 0.89, "neighbours_A": {"Cu": [2.29, 2.32, 2.32, 2.39, 2.4, 2.5, 2.52, 2.6, 2.6]}, "next_atom_beyond_those_A": 3.0, "Voronoi_volume_A3": 11.5, "from_the_nearest_Cu_site_A": 1.15}, "Pd_to_that_A": 3.73, "host_atoms_well_off_their_sites": 6, "over_the_lowest_form_eV": {"r²SCAN": 0.0}}, {"form": "B", "Pd": {"height_A": 0.89, "neighbours_A": {"Cu": [2.64, 2.64, 2.64, 2.65, 2.65, 2.66, 2.66, 2.66, 2.68, 2.68, 2.68, 2.68]}, "next_atom_beyond_those_A": 3.47, "Voronoi_volume_A3": 13.8, "from_the_nearest_Cu_site_A": 0.03, "Bader_charge_e": -0.35}, "Cu_atom_farthest_off_a_site": {"height_A": 0.88, "neighbours_A": {"Cu": [2.27, 2.32, 2.32, 2.41, 2.41, 2.48, 2.48, 2.6, 2.6]}, "next_atom_beyond_those_A": 3.05, "Voronoi_volume_A3": 11.5, "from_the_nearest_Cu_site_A": 1.14}, "Pd_to_that_A": 4.51, "host_atoms_well_off_their_sites": 6, "over_the_lowest_form_eV": {"r²SCAN": 0.02}}, {"form": "C", "Pd": {"height_A": 0.69, "neighbours_A": {"Cu": [2.45, 2.47, 2.47, 2.53, 2.57, 2.59, 2.61, 2.61, 2.61, 2.62, 2.68]}, "next_atom_beyond_those_A": 3.37, "Voronoi_volume_A3": 12.5, "from_the_nearest_Cu_site_A": 1.09, "Bader_charge_e": -0.41}, "Cu_atom_farthest_off_a_site": {"height_A": 0.87, "neighbours_A": {"Cu": [2.27, 2.31, 2.32, 2.35, 2.36, 2.45, 2.49, 2.59, 2.65]}, "next_atom_beyond_those_A": 3.05, "Voronoi_volume_A3": 11.3, "from_the_nearest_Cu_site_A": 1.21}, "Pd_to_that_A": 4.62, "host_atoms_well_off_their_sites": 5, "over_the_lowest_form_eV": {"r²SCAN": 0.39}}, {"form": "D", "Pd": {"height_A": 0.89, "neighbours_A": {"Cu": [2.35, 2.42, 2.42, 2.45, 2.46, 2.65, 2.65, 2.67, 2.68, 2.89, 2.9]}, "next_atom_beyond_those_A": 3.19, "Voronoi_volume_A3": 12.5, "from_the_nearest_Cu_site_A": 0.92, "Bader_charge_e": -0.37}, "Cu_atom_farthest_off_a_site": {"height_A": 0.88, "neighbours_A": {"Cu": [2.3, 2.3, 2.34, 2.34, 2.4, 2.4, 2.66, 2.66], "Pd": [2.35]}, "next_atom_beyond_those_A": 3.27, "Voronoi_volume_A3": 11.3, "from_the_nearest_Cu_site_A": 1.43}, "Pd_to_that_A": 2.35, "host_atoms_well_off_their_sites": 5, "over_the_lowest_form_eV": {"r²SCAN": 0.51}}, {"form": "E", "Pd": {"height_A": 1.08, "neighbours_A": {"Cu": [2.36, 2.41, 2.43, 2.45, 2.47, 2.48]}, "next_atom_beyond_those_A": 2.73, "Voronoi_volume_A3": 12.6, "from_the_nearest_Cu_site_A": 0.76, "Bader_charge_e": -0.4}, "Cu_atom_farthest_off_a_site": {"height_A": 0.55, "neighbours_A": {"Cu": [2.26, 2.33, 2.33, 2.41, 2.41, 2.46, 2.51], "Pd": [2.36]}, "next_atom_beyond_those_A": 2.77, "Voronoi_volume_A3": 11.3, "from_the_nearest_Cu_site_A": 1.44}, "Pd_to_that_A": 2.36, "host_atoms_well_off_their_sites": 2, "over_the_lowest_form_eV": {"r²SCAN": 0.66}}, {"form": "F", "Pd": {"height_A": 1.07, "neighbours_A": {"Cu": [2.36, 2.41, 2.42, 2.45, 2.46, 2.47]}, "next_atom_beyond_those_A": 2.73, "Voronoi_volume_A3": 12.7, "from_the_nearest_Cu_site_A": 0.79, "Bader_charge_e": -0.4}, "Cu_atom_farthest_off_a_site": {"height_A": 0.54, "neighbours_A": {"Cu": [2.26, 2.33, 2.34, 2.41, 2.41, 2.45, 2.5], "Pd": [2.36]}, "next_atom_beyond_those_A": 2.76, "Voronoi_volume_A3": 11.3, "from_the_nearest_Cu_site_A": 1.45}, "Pd_to_that_A": 2.36, "host_atoms_well_off_their_sites": 3, "over_the_lowest_form_eV": {"r²SCAN": 0.68}}], "lowest_form_over_the_lowest_state_of_Pd_here_eV": {"r²SCAN": 0.69, "PBEsol": 0.72, "RPBE": 0.59}, "main_hops": [{"hop": 1, "between_forms": ["one that isn't listed", "one that isn't listed"], "atoms_that_move_A": [["Cu", 1.53], ["Pd", 1.11], ["Cu", 0.85]], "Pd_at_the_top": {"height_A": 1.05, "neighbours_A": {"Cu": [2.4, 2.41, 2.47, 2.49, 2.52, 2.52, 2.57, 2.63, 2.72, 2.86]}, "next_atom_beyond_those_A": 3.08, "Voronoi_volume_A3": 12.6, "Bader_charge_e": -0.41}, "top_over_the_lowest_form_eV": {"r²SCAN": 0.69}}, {"hop": 2, "between_forms": ["one that isn't listed", "E"], "atoms_that_move_A": [["Cu", 1.55], ["Cu", 1.51], ["Cu", 1.5], ["Cu", 1.14], ["Cu", 1.13], ["Cu", 0.97], ["Pd", 0.84], ["Cu", 0.84]], "Pd_at_the_top": {"height_A": 1.06, "neighbours_A": {"Cu": [2.4, 2.41, 2.47, 2.49, 2.51, 2.52, 2.57, 2.64, 2.72, 2.86]}, "next_atom_beyond_those_A": 3.07, "Voronoi_volume_A3": 12.6, "Bader_charge_e": -0.41}, "top_over_the_lowest_form_eV": {"r²SCAN": 0.71}}, {"hop": 3, "between_forms": ["one that isn't listed", "E"], "atoms_that_move_A": [["Cu", 1.6], ["Pd", 1.48], ["Cu", 1.33]], "Pd_at_the_top": {"height_A": 0.81, "neighbours_A": {"Cu": [2.34, 2.37, 2.44, 2.45, 2.47, 2.62, 2.64, 2.73, 2.74, 2.75, 3.01]}, "next_atom_beyond_those_A": 3.35, "Voronoi_volume_A3": 12.7, "Bader_charge_e": -0.41}, "top_over_the_lowest_form_eV": {"r²SCAN": 0.71}}, {"hop": 4, "between_forms": ["one that isn't listed", "one that isn't listed"], "atoms_that_move_A": [["Pd", 1.16], ["Cu", 1.01], ["Cu", 0.8]], "Pd_at_the_top": {"height_A": 0.95, "neighbours_A": {"Cu": [2.39, 2.39, 2.44, 2.45, 2.51, 2.54, 2.64, 2.7, 2.81, 2.97]}, "next_atom_beyond_those_A": 3.2, "Voronoi_volume_A3": 12.8, "Bader_charge_e": -0.37}, "top_over_the_lowest_form_eV": {"r²SCAN": 0.72}}, {"hop": 5, "between_forms": ["D", "E"], "atoms_that_move_A": [["Pd", 1.17], ["Cu", 1.01], ["Cu", 0.83]], "Pd_at_the_top": {"height_A": 0.95, "neighbours_A": {"Cu": [2.39, 2.39, 2.44, 2.44, 2.51, 2.54, 2.64, 2.71, 2.82]}, "next_atom_beyond_those_A": 2.99, "Voronoi_volume_A3": 12.8, "Bader_charge_e": -0.37}, "top_over_its_two_ends_eV": {"r²SCAN": [0.22, 0.07]}, "top_over_the_lowest_form_eV": {"r²SCAN": 0.73}}, {"hop": 6, "between_forms": ["one that isn't listed", "F"], "atoms_that_move_A": [["Pd", 1.14], ["Cu", 0.99]], "Pd_at_the_top": {"height_A": 0.95, "neighbours_A": {"Cu": [2.39, 2.39, 2.44, 2.44, 2.5, 2.54, 2.65, 2.72, 2.82]}, "next_atom_beyond_those_A": 3.0, "Voronoi_volume_A3": 12.9, "Bader_charge_e": -0.37}, "top_over_the_lowest_form_eV": {"r²SCAN": 0.74}}, {"hop": 7, "between_forms": ["C", "F"], "atoms_that_move_A": [["Cu", 1.62], ["Pd", 1.49], ["Cu", 1.34]], "Pd_at_the_top": {"height_A": 0.83, "neighbours_A": {"Cu": [2.34, 2.37, 2.44, 2.45, 2.45, 2.64, 2.65, 2.72, 2.74, 2.76]}, "next_atom_beyond_those_A": 3.09, "Voronoi_volume_A3": 12.7, "Bader_charge_e": -0.41}, "top_over_its_two_ends_eV": {"r²SCAN": [0.35, 0.06]}, "top_over_the_lowest_form_eV": {"r²SCAN": 0.74}}], "lowest_route_along_[310]": {"hops_in_a_repeat": 15, "repeat_A": {"[310]": 5.65, "[-130]": 0.0}, "highest_hop": 7, "migration_barrier_eV": {"r²SCAN": 0.74, "PBEsol": 0.78, "RPBE": 0.62}}, "lowest_route_along_[-130]": {"hops_in_a_repeat": 13, "repeat_A": {"[310]": 0.0, "[-130]": 5.65}, "highest_hop": 5, "migration_barrier_eV": {"r²SCAN": 0.73, "PBEsol": 0.77, "RPBE": 0.61}}}], "result": {"in the perfect crystal": {"carried_in_r²SCAN_by": "Pd in place of Cu, with one Cu vacancy", "activation_energy_eV": {"r²SCAN": 2.07, "PBEsol": 2.2, "RPBE": 1.82}}, "along [310]": {"carried_in_r²SCAN_by": "Pd in place of Cu, with one Cu vacancy", "activation_energy_eV": {"r²SCAN": 1.07, "PBEsol": 1.12, "RPBE": 0.9}}, "along [-130]": {"carried_in_r²SCAN_by": "Pd in place of Cu, with one Cu vacancy", "activation_energy_eV": {"r²SCAN": 1.07, "PBEsol": 1.14, "RPBE": 0.92}}, "segregation_energy_eV_negative_if_bound": {"r²SCAN": -0.31, "PBEsol": -0.29, "RPBE": -0.23}, "easiest_top_over_the_lowest_state_in_the_perfect_crystal_eV": {"r²SCAN": 0.76, "PBEsol": 0.83, "RPBE": 0.68}, "easiest_direction_less_the_perfect_crystal_eV": {"r²SCAN": -1.0, "PBEsol": -1.08, "RPBE": -0.92}, "agreement": "The methods agree on the sign. In r²SCAN, PBEsol and RPBE the activation energy is lower along the boundary. They span 0.16 eV, or 15% of the largest.", "with_the_segregation_energy_counted": {"about": "That difference plus the segregation energy is the change in the activation energy of the flux of Pd, while it's dilute and in equilibrium with the perfect crystal. A strongly bound one soon fills its sites, and then gains less.", "easiest_direction_less_the_perfect_crystal_eV": {"r²SCAN": -1.31, "PBEsol": -1.37, "RPBE": -1.14}, "agreement": "The methods agree on the sign. In r²SCAN, PBEsol and RPBE that flux has a lower activation energy along the boundary. They span 0.23 eV, or 17% of the largest."}, "log10_rates": {"about": "The common logarithm of (kT/h) exp(−E/kT), per second, with that activation energy as E. The prefactor is assumed, and entropies and correlation are left out, so it may be off by a few powers of ten.", "at_100_C": {"easiest direction": {"r²SCAN": -1.6, "PBEsol": -2.2, "RPBE": 0.7, "spread": 2.9}, "perfect crystal": {"r²SCAN": -15.1, "PBEsol": -16.8, "RPBE": -11.7, "spread": 5.1}}, "at_400_C": {"easiest direction": {"r²SCAN": 5.1, "PBEsol": 4.8, "RPBE": 6.4, "spread": 1.6}, "perfect crystal": {"r²SCAN": -2.4, "PBEsol": -3.3, "RPBE": -0.5, "spread": 2.8}}}}, "structures": {"of": "Pd in place of Cu, with one Cu vacancy, at the boundary, relaxed in r²SCAN", "cell_A": [[5.6536, 5.6536, 0.0], [-5.6536, 5.6536, 0.0], [-2.8221, -0.5261, 27.4167]], "boundary_at_z_A": 13.71, "symbols": "Cu Cu Cu Cu Cu Cu Cu Cu Cu Cu Cu Cu Cu Cu Cu Cu Cu Cu Cu Cu Cu Cu Cu Cu Cu Cu Cu Cu Cu Cu Cu Cu Cu Cu Cu Cu Cu Cu Cu Cu Cu Cu Cu Cu Cu Cu Cu Cu Cu Cu Cu Cu Cu Cu Cu Cu Cu Cu Cu Cu Cu Cu Cu Cu Cu Cu Cu Cu Cu Cu Cu Cu Cu Cu Cu Cu Cu Cu Cu Cu Cu Cu Cu Cu Cu Cu Cu Cu Cu Cu Cu Cu Cu Cu Cu Cu Cu Cu Cu Cu Cu Cu Cu Cu Cu Cu Cu Cu Cu Cu Cu Cu Cu Cu Cu Cu Cu Cu Cu Cu Cu Cu Cu Cu Cu Cu Cu Cu Cu Cu Cu Cu Cu Cu Cu Cu Cu Cu Cu Cu Cu Cu Cu Cu Cu Cu Cu Cu Pd", "lowest_form_A": [[1.96, 0.35, 0.18], [5.44, 4.82, 0.18], [0.78, 2.52, 0.18], [4.26, 1.34, 0.19], [-1.39, 2.63, 25.44], [-0.22, 4.8, 25.44], [0.78, 1.45, 25.44], [1.96, 3.62, 25.45], [-2.54, 0.31, 25.66], [0.28, 3.14, 27.38], [1.96, 6.0, 0.18], [5.44, 10.48, 0.18], [0.78, 8.18, 0.18], [4.26, 7.0, 0.19], [-1.39, 8.29, 25.44], [-0.22, 10.46, 25.44], [0.78, 7.11, 25.44], [1.96, 9.28, 25.45], [-2.54, 5.96, 25.66], [0.28, 8.8, 27.38], [1.43, 4.21, 1.92], [2.55, 1.98, 1.93], [3.66, 5.32, 1.92], [4.78, 3.09, 1.93], [0.28, 0.82, 1.99], [-0.29, 4.75, 3.73], [4.22, 1.36, 3.73], [0.84, 2.5, 3.73], [1.98, 0.23, 3.73], [3.1, 3.63, 3.74], [0.27, 0.78, 5.52], [2.53, 1.91, 5.53], [4.79, 3.04, 5.53], [1.4, 4.17, 5.53], [3.66, 5.3, 5.53], [4.22, 1.32, 7.32], [1.95, 0.19, 7.32], [0.82, 2.45, 7.33], [3.08, 3.59, 7.33], [-0.3, 4.71, 7.33], [2.51, 1.86, 9.1], [3.65, 5.27, 9.12], [1.38, 4.15, 9.13], [-0.87, 2.97, 9.14], [0.26, 0.72, 9.14], [-0.35, 4.71, 10.89], [3.07, 3.57, 10.86], [0.84, 2.39, 10.9], [1.97, 0.11, 10.94], [4.18, 1.32, 10.9], [1.31, 4.26, 12.63], [-0.76, 2.93, 12.65], [0.28, 0.52, 12.68], [3.78, 4.76, 12.85], [-0.26, 4.87, 14.59], [0.82, 1.63, 14.75], [2.09, 3.79, 14.79], [3.13, 0.45, 14.83], [-1.49, 2.64, 14.83], [1.43, -0.15, 16.52], [0.29, 3.26, 16.52], [-0.84, 0.98, 16.56], [3.71, 4.36, 16.55], [2.58, 2.12, 16.55], [3.13, 0.39, 18.31], [0.87, 1.53, 18.32], [1.99, 3.78, 18.32], [-1.4, 2.66, 18.33], [-0.27, 4.92, 18.32], [2.56, 2.07, 20.11], [-1.96, 4.33, 20.11], [1.43, -0.19, 20.11], [-0.84, 0.94, 20.11], [0.3, 3.2, 20.12], [3.12, 0.35, 21.9], [2.0, 3.74, 21.9], [0.86, 1.47, 21.9], [-1.41, 2.61, 21.9], [-0.27, 4.88, 21.91], [0.29, 3.15, 23.64], [-0.87, 0.88, 23.7], [-1.98, 4.31, 23.71], [1.44, -0.23, 23.71], [2.56, 2.0, 23.7], [1.43, 9.86, 1.92], [2.55, 7.63, 1.93], [3.66, 10.98, 1.92], [4.78, 8.75, 1.93], [0.28, 6.48, 1.99], [-0.29, 10.4, 3.73], [4.22, 7.02, 3.73], [0.84, 8.16, 3.73], [1.98, 5.88, 3.73], [3.1, 9.28, 3.74], [0.27, 6.43, 5.52], [2.53, 7.56, 5.52], [4.79, 8.69, 5.53], [1.4, 9.82, 5.53], [3.66, 10.95, 5.53], [4.23, 6.97, 7.32], [1.96, 5.85, 7.32], [0.83, 8.1, 7.32], [3.1, 9.23, 7.32], [-0.3, 10.37, 7.32], [2.54, 7.5, 9.11], [3.64, 10.9, 9.12], [1.4, 9.77, 9.11], [-0.88, 8.64, 9.09], [0.26, 6.39, 9.11], [-0.31, 10.28, 10.88], [3.08, 9.15, 10.93], [0.84, 8.05, 10.86], [1.98, 5.86, 10.96], [4.21, 6.87, 11.0], [0.31, 9.07, 12.97], [0.12, 6.48, 12.67], [3.62, 10.74, 12.73], [2.5, 7.62, 12.84], [-0.27, 10.64, 14.77], [0.92, 7.25, 14.77], [2.04, 9.53, 14.64], [3.1, 6.08, 14.76], [-1.34, 8.34, 14.66], [1.42, 5.48, 16.51], [0.31, 8.91, 16.51], [-0.8, 6.63, 16.5], [3.69, 10.03, 16.52], [2.54, 7.76, 16.57], [3.12, 6.04, 18.32], [0.86, 7.17, 18.32], [1.99, 9.45, 18.33], [-1.38, 8.3, 18.32], [-0.26, 10.57, 18.33], [2.56, 7.72, 20.11], [-1.96, 9.98, 20.11], [1.42, 5.46, 20.11], [-0.84, 6.59, 20.11], [0.3, 8.85, 20.12], [3.12, 6.0, 21.89], [2.0, 9.4, 21.9], [0.86, 7.12, 21.9], [-1.41, 8.26, 21.9], [-0.27, 10.53, 21.9], [0.29, 8.81, 23.64], [-0.87, 6.54, 23.7], [-1.98, 9.96, 23.71], [1.44, 5.42, 23.71], [2.56, 7.65, 23.7], [2.58, 1.95, 12.83]], "top_of_the_easiest_route_A": [[1.96, 0.35, 0.18], [5.44, 4.82, 0.18], [0.78, 2.52, 0.18], [4.26, 1.34, 0.19], [-1.39, 2.63, 25.44], [-0.22, 4.8, 25.44], [0.78, 1.45, 25.44], [1.96, 3.62, 25.45], [-2.54, 0.31, 25.66], [0.28, 3.14, 27.38], [1.96, 6.0, 0.18], [5.44, 10.48, 0.18], [0.78, 8.18, 0.18], [4.26, 7.0, 0.19], [-1.39, 8.29, 25.44], [-0.22, 10.46, 25.44], [0.78, 7.11, 25.44], [1.96, 9.28, 25.45], [-2.54, 5.96, 25.66], [0.28, 8.8, 27.38], [1.46, 4.21, 1.92], [2.57, 1.98, 1.93], [3.68, 5.32, 1.92], [4.8, 3.1, 1.93], [0.3, 0.83, 1.99], [-0.25, 4.76, 3.73], [4.27, 1.37, 3.74], [0.88, 2.51, 3.74], [2.02, 0.24, 3.73], [3.14, 3.63, 3.74], [0.34, 0.78, 5.52], [2.6, 1.92, 5.53], [4.86, 3.05, 5.53], [1.47, 4.18, 5.53], [3.73, 5.31, 5.53], [4.31, 1.33, 7.32], [2.04, 0.2, 7.33], [0.92, 2.46, 7.32], [3.18, 3.59, 7.32], [-0.21, 4.73, 7.32], [2.63, 1.89, 9.11], [3.76, 5.27, 9.12], [1.51, 4.14, 9.1], [-0.76, 3.01, 9.11], [0.36, 0.76, 9.14], [-0.18, 4.7, 10.84], [3.2, 3.52, 10.94], [0.97, 2.47, 10.9], [2.09, 0.21, 10.9], [4.36, 1.3, 10.95], [-0.48, 3.2, 12.74], [3.73, 5.13, 12.7], [2.66, 1.91, 12.77], [-0.42, 4.9, 14.69], [0.95, 1.92, 14.76], [1.75, 4.08, 13.74], [2.94, 0.42, 14.77], [-1.49, 2.59, 14.8], [1.32, -0.16, 16.51], [0.2, 3.26, 16.58], [-0.88, 0.94, 16.48], [3.56, 4.38, 16.54], [2.45, 2.1, 16.64], [3.04, 0.37, 18.33], [0.76, 1.5, 18.34], [1.9, 3.8, 18.34], [-1.48, 2.63, 18.32], [-0.35, 4.92, 18.33], [2.49, 2.06, 20.11], [-2.03, 4.31, 20.1], [1.36, -0.21, 20.11], [-0.91, 0.93, 20.12], [0.22, 3.19, 20.12], [3.07, 0.34, 21.89], [1.95, 3.74, 21.9], [0.81, 1.46, 21.9], [-1.46, 2.6, 21.9], [-0.32, 4.87, 21.9], [0.26, 3.15, 23.64], [-0.89, 0.88, 23.71], [-2.01, 4.3, 23.71], [1.42, -0.23, 23.71], [2.53, 2.0, 23.7], [1.46, 9.86, 1.92], [2.57, 7.63, 1.93], [3.68, 10.98, 1.92], [4.8, 8.75, 1.93], [0.3, 6.48, 1.99], [-0.25, 10.41, 3.73], [4.27, 7.02, 3.73], [0.89, 8.16, 3.73], [2.02, 5.89, 3.73], [3.14, 9.29, 3.74], [0.34, 6.44, 5.52], [2.6, 7.57, 5.53], [4.86, 8.7, 5.53], [1.46, 9.84, 5.53], [3.73, 10.96, 5.53], [4.31, 6.98, 7.32], [2.05, 5.86, 7.31], [0.92, 8.12, 7.32], [3.18, 9.25, 7.33], [-0.21, 10.38, 7.34], [2.64, 7.53, 9.12], [3.75, 10.94, 9.11], [1.5, 9.79, 9.14], [-0.76, 8.64, 9.12], [0.38, 6.41, 9.11], [-0.22, 10.31, 10.87], [3.24, 9.21, 10.93], [0.99, 8.02, 10.93], [2.11, 5.78, 10.93], [4.3, 6.99, 10.95], [1.5, 9.8, 12.6], [-0.61, 8.57, 12.73], [0.47, 6.13, 12.69], [3.77, 10.88, 12.68], [2.64, 7.56, 12.85], [-0.34, 10.46, 14.65], [0.7, 7.3, 14.72], [1.98, 9.4, 14.83], [2.97, 6.03, 14.77], [-1.8, 8.4, 14.77], [1.29, 5.47, 16.47], [0.16, 8.89, 16.52], [-0.95, 6.63, 16.49], [3.61, 10.01, 16.55], [2.46, 7.71, 16.56], [3.04, 6.03, 18.31], [0.76, 7.16, 18.31], [1.9, 9.42, 18.31], [-1.48, 8.3, 18.34], [-0.35, 10.56, 18.32], [2.49, 7.71, 20.1], [-2.03, 9.98, 20.12], [1.36, 5.46, 20.12], [-0.9, 6.58, 20.12], [0.23, 8.84, 20.12], [3.07, 6.0, 21.9], [1.95, 9.39, 21.9], [0.81, 7.12, 21.91], [-1.46, 8.26, 21.91], [-0.32, 10.52, 21.91], [0.27, 8.8, 23.64], [-0.89, 6.53, 23.71], [-2.01, 9.96, 23.71], [1.42, 5.42, 23.71], [2.53, 7.65, 23.7], [0.32, 0.73, 12.73]]}, "notes_on_the_results": {"doubts": ["For Pd in place of Cu, with one Cu vacancy, at the boundary: at its highest point along [-130] the two sides have sheared by 0.4 Å, which one defect couldn't do to a wide boundary, so that barrier may depend on the cell's width."]}, "run_times": ["search for forms and paths on the learned potential PET-MAD, 26 runs (107 to 151 atoms): 2 to 4,101 s each on 8 vCPUs (AMD EPYC, AMD EPYC 9755, Intel Xeon).", "search for forms and paths on the learned potential PET-MAD, 3 runs (149 to 151 atoms): 51 to 6,357 s each on 16 vCPUs (AMD EPYC 9755, Intel Xeon).", "force constants on the learned potential PET-MAD, from which DFT's optimiser starts, 46 runs (149 to 151 atoms): 44 to 410 s each on 8 vCPUs (AMD EPYC, AMD EPYC 9755, Intel Xeon).", "r²SCAN relaxations of forms, paths and saddles in the DFT code, 51 runs (149 to 151 atoms): 12 to 105 s each on one H100.", "r²SCAN single point, with a search for lower electronic states, in the DFT code, 39 runs (107 to 151 atoms): 32 to 82 s each on one H100.", "PBEsol stresses of the perfect crystal, for its lattice, in the DFT code (1 atoms): 4 s on 16 vCPUs (AMD EPYC).", "PBEsol single point, with a search for lower electronic states, in the DFT code, 13 runs (149 to 151 atoms): 25 to 39 s each on one H100.", "RPBE stresses of the perfect crystal, for its lattice, in the DFT code (1 atoms): 5 s on 16 vCPUs (AMD EPYC).", "RPBE single point, with a search for lower electronic states, in the DFT code, 13 runs (149 to 151 atoms): 27 to 37 s each on one H100.", "r²SCAN single point, with a search for lower electronic states, in the DFT code (150 atoms): 59 s on one H200.", "PBEsol single point, with a search for lower electronic states, in the DFT code (150 atoms): 23 s on one H200.", "RPBE single point, with a search for lower electronic states, in the DFT code (150 atoms): 24 s on one H200.", "r²SCAN relaxations of forms, paths and saddles in the DFT code, 8 runs (107 to 108 atoms): 165 to 440 s each on 8 vCPUs (AMD EPYC, AMD EPYC 9755).", "PBEsol single point, with a search for lower electronic states, in the DFT code, 5 runs (107 to 108 atoms): 311 to 649 s each on 8 vCPUs (AMD EPYC, AMD EPYC 9755).", "RPBE single point, with a search for lower electronic states, in the DFT code, 5 runs (107 to 108 atoms): 339 to 712 s each on 8 vCPUs (AMD EPYC, AMD EPYC 9755).", "r²SCAN single point, with a search for lower electronic states, in the DFT code (108 atoms): 371 s on 16 vCPUs (AMD EPYC)."]}